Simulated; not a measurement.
{"formula": "Y3Pd2Ag2", "space_group": "Cmmm", "property": "plasma frequency and Fermi velocity", "method": {"name": "r²SCAN", "program": "The DFT code and BoltzTraP2 26.3.1", "known_error": "In our tests on 28 metals, its plasma frequencies missed the measured ones by 13% in the median and were mostly too high, most of all in the magnets Fe and FeSn, at 1.7 and 2.6 times the measured."}, "notes": ["BoltzTraP2 interpolated the bands from 627 irreducible k-points. The sums over the Fermi surface are at 300 K, without spin–orbit coupling. The plasma frequency is Drude's, unscreened. All electrons are taken to have one mean free path λ, which isn't calculated. Correlations that make electrons heavier are left out."], "structure": {"cell": {"a": 3.969, "b": 21.418, "c": 3.669}, "sites": [["Y", "2a", 0, 0, 0], ["Y", "4i", 0, 0.1667, 0], ["Pd", "4j", 0, 0.2928, 0.5], ["Ag", "4j", 0, 0.4256, 0.5]], "relaxed_in": "r²SCAN", "starting_structure": "a calculated one from the Alexandria database"}, "values": {"plasma_frequency_eV": 4.15, "rms_fermi_velocity_1e5_m_per_s": 4.83, "resistivity_times_mean_free_path_1e-16_ohm_m2": 14.9, "lowest_plasma_frequency_eV": 3.55, "highest_plasma_frequency_eV": 4.62, "resistivity_times_mean_free_path_along_best_axis_1e-16_ohm_m2": 12.0, "resistivity_times_mean_free_path_along_worst_axis_1e-16_ohm_m2": 19.1}, "ground_state": {"method": "r²SCAN", "program": "dft", "energy_above_hull_meV_per_atom": 88, "magnetic_order": "none"}, "notes_on_the_results": {"notes": ["The plasma frequency is 4.62 eV along a, 4.22 along c and 3.55 along b, with a root mean square of 4.15. On their own k-mesh, these sums have 0.63 states per eV and atom at the Fermi level.", "The resistivity times λ is 12.0 × 10⁻¹⁶ Ω m² along a, 15.1 along c and 19.1 along b, with a harmonic mean of 14.9."]}, "run_times": {"this_property": ["r²SCAN single point with band energies (7 atoms, 288 k-points, bands at 102 k-points): 36 s on 4 vCPUs (Intel Xeon).", "r²SCAN single point with band energies, 4 runs (7 atoms, 288 k-points): from 13 s (bands at 224 k-points) to 25 s (bands at 627 k-points) on 16 vCPUs (Intel Xeon), summing to 75 s.", "BoltzTraP2, band interpolation and Boltzmann transport, 3 runs (7 atoms): from 7 s (6 bands, 102 irreducible k-points) to 8 s (7 bands, 627 irreducible k-points) on 4 vCPUs (AMD EPYC), summing to 22 s.", "Together these used 24 vCPU-minutes."]}}